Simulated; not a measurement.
{"formula": "ZrAuZnGa", "space_group": "Pmmm", "property": "Bader charges", "method": {"name": "r²SCAN, with Bader's analysis of the density", "program": "our DFT code", "known_error": "In our tests on over 100 crystals, our DFT code's and VASP's mean charges of an element differed by 0.01 e in the median, and by about 0.3 e at most, in perchlorates, where our DFT code's match a calculation with all the electrons."}, "notes": ["A Bader charge is not an oxidation state: in a salt it's usually smaller, and in an alloy it also counts how the atoms share the space.", "Our own script averages the atoms' charges, and gives any maximum of the density on a bond between two like atoms of a non-metal or metalloid to those atoms.", "Electrons between the atoms, as in an electride, count as an atom's unless the density has a maximum there.", "The values leave out spin–orbit coupling."], "values": {"mean_charges_e": {"Zr": 1.51, "Au": -1.19, "Zn": -0.01, "Ga": -0.31}, "mean_basin_volumes_Å3": {"Zr": 14.2, "Au": 23.0, "Zn": 14.7, "Ga": 17.2}}, "structure": {"cell": {"a": 4.047, "b": 4.027, "c": 4.242}, "sites": [["Zr", "1a", 0, 0, 0], ["Au", "1d", 0.5, 0, 0.5], ["Zn", "1g", 0, 0.5, 0.5], ["Ga", "1f", 0.5, 0.5, 0]], "relaxed_in": "r²SCAN", "starting_structure": "a calculated one from the Alexandria database"}, "ground_state": {"method": "r²SCAN", "program": "our DFT code", "energy_above_hull_meV_per_atom": 66, "magnetic_order": "none"}, "run_times": {"this_property": ["Our DFT code, r²SCAN single point with Bader charges (4 atoms, 3,042 k-points): 42 s on 4 vCPUs (Intel Xeon)."]}}